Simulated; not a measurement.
{"formula": "ZrFe5Al7", "space_group": "Imm2", "property": "electric field gradients and quadrupole couplings", "method": {"name": "r²SCAN", "program": "dft", "known_error": "In our tests on 74 crystals, none a known magnet or with a U, 83 quadrupole couplings lay typically 10% from the measured ones, but small ones can be far off, and in four salts with nearly degenerate d orbitals Fe's Mössbauer splittings were mostly 1.6 to 3 times too large."}, "notes": ["The gradients are for atoms at rest. Vzz is the tensor's principal value of largest size. A coupling is the size of eQVzz/h, for the isotope's tabulated quadrupole moment Q (Stone, IAEA, INDC(NDS)-0833, 2021). A site's number counts its element's sites in the structure's order.", "The gradients are those of the magnetic state, whose order, uneven filling of the orbitals or slight distortion can give a site a gradient or an asymmetry that the structure's symmetry forbids. Where it makes a site's atoms differ, the largest is given. An NQR line leaves out the hyperfine field of that order, which would split it.", "The remaining notes are on the crystal's structure and ground state.", "r²SCAN can give a metal moments that are too large, or that the real one lacks, and can choose the wrong order."], "caution": "Some of these results are doubtful; see the notes after them.", "values": {"sites": {"Zr": {"Vzz_1e21_V_per_m2": 2.12, "asymmetry": 0.29, "isotope": "91Zr", "quadrupole_coupling_size_MHz": 9.0, "highest_NQR_line_MHz": 2.66}, "Fe1": {"Vzz_1e21_V_per_m2": -7.12, "asymmetry": 0.44}, "Fe2": {"Vzz_1e21_V_per_m2": -3.95, "asymmetry": 0.16}, "Al1": {"Vzz_1e21_V_per_m2": -2.28, "asymmetry": 0.11, "Vzz_axis": "along b", "isotope": "27Al", "quadrupole_coupling_size_MHz": 8.09, "highest_NQR_line_MHz": 2.42}, "Al2": {"Vzz_1e21_V_per_m2": -1.56, "asymmetry": 0.71, "Vzz_axis": "along b", "isotope": "27Al", "quadrupole_coupling_size_MHz": 5.52, "highest_NQR_line_MHz": 1.53}, "Al3": {"Vzz_1e21_V_per_m2": -3.01, "asymmetry": 0.95, "Vzz_axis": "along b", "isotope": "27Al", "quadrupole_coupling_size_MHz": 10.7, "highest_NQR_line_MHz": 2.84}, "Al4": {"Vzz_1e21_V_per_m2": -3.04, "asymmetry": 0.89, "Vzz_axis": "along c", "isotope": "27Al", "quadrupole_coupling_size_MHz": 10.8, "highest_NQR_line_MHz": 2.9}, "Al5": {"Vzz_1e21_V_per_m2": -2.71, "asymmetry": 0.68, "Vzz_axis": "at 39° to its shortest bond (to Fe)", "isotope": "27Al", "quadrupole_coupling_size_MHz": 9.61, "highest_NQR_line_MHz": 2.68}}}, "structure": {"cell": {"a": 4.944, "b": 8.579, "c": 8.588}, "sites": [["Zr", "2a", 0, 0, 0], ["Fe", "2b", 0, 0.5, 0.2714], ["Fe", "8e", 0.2495, 0.2505, 0.7533], ["Al", "2a", 0, 0, 0.3429], ["Al", "2a", 0, 0, 0.6666], ["Al", "2b", 0, 0.5, 0.727], ["Al", "4d", 0, 0.2955, 0.4986], ["Al", "4d", 0, 0.3406, 0.0084]], "relaxed_in": "r²SCAN", "starting_structure": "a calculated one, made by putting other elements into a structure from the Materials Project or the Crystallography Open Database and relaxing it with the learned potential PET-OMat"}, "ground_state": {"method": "r²SCAN", "program": "dft", "energy_above_hull_meV_per_atom": 0, "magnetic_order": "ferromagnetic"}, "notes_on_the_results": {"notes": ["By Löwdin's projections, Al3's p orbital along the axis of Vzz holds 0.92 electrons, and the two across it 0.77 each on average; Al4's p orbital along the axis of Vzz holds 0.94 electrons, and the two across it 0.77 each on average; Al5's p orbital along the axis of Vzz holds 0.93 electrons, and the two across it 0.72 each on average. These counts move charge from anions to cations, so they compare only between sites with like neighbours, and to about 0.03 electron. In our tests such counts followed large changes of a gradient, but not always those of about 10%.", "At Zr, Fe1 and Fe2, a coarser mesh of k-points may change the gradient by up to a quarter, or by 0.04 × 10²¹ V/m² where it is small.", "Where the asymmetry is near 1, Vzz's sign and axis say little."]}, "run_times": {"this_property": ["r²SCAN single point with electric field gradients, 2 runs (13 atoms, spin-polarised): 48 s (500 k-points) and 1.8 min (1,215 k-points) on 16 vCPUs (AMD EPYC).", "r²SCAN single point (13 atoms, 576 k-points, spin-polarised): 59 s on 16 vCPUs (AMD EPYC).", "Together these used 57 vCPU-minutes."]}}